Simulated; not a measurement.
{"formula": "Ho", "space_group": "P6_3/mmc", "property": "relaxed structure and ground state", "method": {"name": "optB86b-vdW", "program": "VASP 6.6.1", "in_general": "The crystal is relaxed with density functional theory in VASP, a plane-wave PAW code, using optB86b-vdW, a nonlocal van der Waals functional, with spin. DFT starts from a learned potential's guess (PET-MAD or PET-OMat) where that lies near the starting structure, and from the starting structure too where the guess goes far. A few collinear magnetic orders are tried wherever a moment survives, and the relaxation keeps the starting symmetry unless such an order lowers it. All this is at 0 K, for perfectly ordered crystals, without zero-point energy, spin–orbit coupling or a Hubbard U. VASP gives the energies, forces and stresses, and our own optimiser moves the atoms and the cell, with the stress corrected for the finite cutoff.", "caveats": ["Holding 4f in the core can leave false steps in formation energy against La and Lu, which keep it in the valence. We haven't measured them in optB86b-vdW. A frozen 4f shell overstates the lanthanides' contraction. In our r²SCAN tests against measured cells, insulators' volumes were typically 2% too large with Pr or Nd and 1 to 2% too small with Dy to Tm, against 0.5% too large with Y, La or Lu.", "Our PAW files hold the 4f electrons of Ho in the core, as those of a trivalent ion, so its 4f moments and levels are left out unless a method treats that shell by name."]}, "notes": ["Ho is calculated as trivalent, with its 4f electrons held in the core, so their moment and levels are left out.", "Holding 4f in the core can leave false steps in formation energy against La and Lu, which keep it in the valence. We haven't measured them in optB86b-vdW. A frozen 4f shell overstates the lanthanides' contraction. In our r²SCAN tests against measured cells, insulators' volumes were typically 2% too large with Pr or Nd and 1 to 2% too small with Dy to Tm, against 0.5% too large with Y, La or Lu."], "structure": {"cell": {"a": 3.546, "c": 5.517}, "sites": [["Ho", "2c", "1/3", "2/3", 0.25]], "relaxed_in": "optB86b-vdW", "starting_structure": "a measured one from the Crystallography Open Database", "before_relaxation": {"space_group": "P6_3/mmc", "cell": {"a": 3.577, "c": 5.616}, "sites": [["Ho", "2c", "1/3", "2/3", 0.25]]}}, "values": {"volume_Å3_per_atom": 30.04, "density_g_per_cm3": 9.12, "formation_energy_eV_per_atom": 0.0, "band_gap_eV": 0.0, "magnetic_order_without_4f_moments": "none"}, "measured": ["Measured at an unlisted temperature: a = 3.577 Å and c = 5.616 Å (Spedding et al., Acta Crystallographica, 1956; COD 9010994). The relaxed volume is 3.5% smaller."], "notes_on_the_results": {"notes": ["Relaxed Ho: space group P6_3/mmc, 2 atoms in the primitive cell, 30.04 Å³ per atom, 9.12 g/cm³", "Neighbours: Ho has 12 Ho (6 at 3.44 and 6 at 3.55 Å) [anticuboctahedron].", "Formation energy: 0.000 eV per atom, from hcp Ho (space group P6_3/mmc).", "Magnetism: no moments. No lower state came from starting with parallel or opposed spins. Ho's 4f moment is left out, since its 4f electrons are held in the core.", "Band gap (optB86b-vdW): none, so it is a metal. The density of states at the Fermi level, averaged over about 0.1 eV, is 1.76 per eV per atom."]}, "run_times": {"this_calculation": ["VASP, optB86b-vdW single point, 7 runs (light settings): from 10 s (2 atoms, 847 k-points) to 53 s (4 atoms, 378 k-points, spin-polarised) on 16 vCPUs, summing to 3.0 min.", "The learned potential PET-OMat, finite-difference Hessian to precondition DFT's relaxation, 2 runs (2 atoms): 8 s each on 4 vCPUs (AMD EPYC).", "VASP, optB86b-vdW relaxation, 2 runs (2 atoms, 4 steps): 46 s (847 k-points) and 64 s (2,250 k-points) on 16 vCPUs (AMD EPYC).", "VASP, optB86b-vdW single point with band energies (2 atoms, 847 k-points, bands at 174 k-points): 22 s on 16 vCPUs (Intel Xeon).", "Together these used 84 vCPU-minutes."]}}